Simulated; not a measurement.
{"formula": "Na5LiBr6", "space_group": "C2/m", "property": "refractive index and optical absorption", "method": {"name": "r²SCAN+rVV10 by independent particles, moved to HSE06's gap, without excitons, local fields, phonons or spin–orbit coupling", "program": "dft", "known_error": "In our tests on 54 crystals with direct gaps over 1.2 eV, it missed the refractive index measured below the gap by 3% on average, while Abbe numbers were about a quarter too high, and absorption near the edge was often only half the measured."}, "notes": ["The onsets rest on HSE06's gap, which is too narrow in such halides, and leave out excitons, which lower a real edge and so take back part of that error. In our tests on five, that gap lay from 1.5 eV under the measured edge of absorption to 0.3 above it.", "The remaining notes are on the crystal's structure and ground state.", "The gap of a halide in r²SCAN+rVV10 is typically 25 to 35% too narrow, by our tests."], "caution": "Some of these results are doubtful; see the notes after them.", "structure": {"cell": {"a": 7.138, "b": 12.368, "c": 7.134, "beta": 109.47}, "sites": [["Na", "2a", 0, 0, 0], ["Na", "4g", 0, 0.3315, 0], ["Na", "4h", 0, 0.1664, 0.5], ["Li", "2d", 0, 0.5, 0.5], ["Br", "4i", 0.2593, 0, 0.7415], ["Br", "8j", 0.2429, 0.3385, 0.7444]], "relaxed_in": "r²SCAN+rVV10", "starting_structure": "a calculated one from the Alexandria database"}, "values": {"refractive_index_at_long_wavelengths": 1.71, "electronic_permittivity": 2.92, "refractive_index_at_589_nm": 1.74, "birefringence_at_long_wavelengths": 0.0, "birefringence_at_589_nm": 0.0, "abbe_number": 37, "onset_of_direct_absorption_at_1_per_μm_eV": 5.58, "onset_above_band_gap_eV": 0.02, "onset_of_direct_absorption_at_10_per_μm_eV": 6.31, "direct_absorption_at_589_nm_per_μm": 0, "efficiency_of_an_ideal_solar_cell_0.5_μm_thick_by_direct_absorption_percent": 0.0}, "ground_state": {"method": "r²SCAN+rVV10", "program": "dft", "energy_above_hull_meV_per_atom": 7, "magnetic_order": "none"}, "notes_on_the_results": {"notes": ["Every transition is moved up by 0.49 eV, which makes the least direct gap 5.57 eV, as in HSE06. That is also its band gap.", "The transition across r²SCAN+rVV10's least direct gap, at Γ, is allowed: its Kane energy 2|p|²/m is 10.80 eV, as a mean over polarisations. That is summed over the 3 transitions within about 0.03 eV of the lowest.", "The polarisations' onsets lie close together: their spread, from where one reaches 1 per μm to where all do, is 0.01 eV.", "Up to 13 eV, the mean ε₂, smoothed by 0.1 eV, has peaks of 6.8 at 8.8 eV and 5.7 at 10.6 eV.", "Spin–orbit coupling, which is left out, narrows the least direct gap by 0.19 eV, and may move the onsets by as much."]}, "run_times": {"this_property": ["HSE06 single point with band energies (12 atoms, 3×3×3 k-mesh, bands at 5 k-points): 17 s on 16 vCPUs (Intel Xeon).", "r²SCAN+rVV10 single point with independent-particle optics (12 atoms, 4×4×4 k-mesh, 100 bands, k·p interpolation between the k-points): 91 s on 4 vCPUs (Intel Xeon).", "r²SCAN+rVV10 single point with independent-particle optics (12 atoms, 4×4×4 k-mesh, 1 k-point for the optics, 31 empty bands): 37 s on 4 vCPUs (Intel Xeon).", "Together these used 13 vCPU-minutes."]}}